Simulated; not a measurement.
{"formula": "BaSrNiCu", "space_group": "R3m", "property": "electric field gradients and quadrupole couplings", "method": {"name": "r²SCAN+rVV10", "program": "our DFT code", "known_error": "In our tests on 74 crystals, 83 quadrupole couplings of various elements lay typically 10% from the measured ones, and within 25% four times in five, though small ones can be far off."}, "notes": ["The gradients are for atoms at rest. Vzz is the tensor's principal value of largest size. A coupling is the size of eQVzz/h, for the isotope's tabulated quadrupole moment Q (Stone, IAEA, INDC(NDS)-0833, 2021).", "The gradient at Ni is less sure than the known error says. In our repeats of gradients over 0.3 × 10²¹ V/m² that passed our other checks, our DFT code's and VASP's sizes differed by over a quarter at 17 of 48 sites of Ni and 12 of 44 of Ir, against 4% of all others."], "caution": "Some of these results are doubtful; see the notes after them.", "values": {"sites": {"Ba": {"Vzz_1e21_V_per_m2": -8.29, "asymmetry": 0.0, "isotope": "137Ba", "quadrupole_coupling_size_MHz": 47.3, "highest_NQR_line_MHz": 23.7}, "Sr": {"Vzz_1e21_V_per_m2": -1.66, "asymmetry": 0.0, "isotope": "87Sr", "quadrupole_coupling_size_MHz": 12.2, "highest_NQR_line_MHz": 2.04}, "Ni": {"Vzz_1e21_V_per_m2": 3.51, "asymmetry": 0.0, "isotope": "61Ni", "quadrupole_coupling_size_MHz": 13.7, "highest_NQR_line_MHz": 6.87}, "Cu": {"Vzz_1e21_V_per_m2": 5.15, "asymmetry": 0.0, "Vzz_axis": "along c", "isotope": "63Cu", "quadrupole_coupling_size_MHz": 27.4, "highest_NQR_line_MHz": 13.7}}}, "structure": {"cell": {"a": 4.234, "c": 24.2}, "sites": [["Ba", "3a", 0, 0, 0], ["Sr", "3a", 0, 0, 0.1664], ["Ni", "3a", 0, 0, 0.7518], ["Cu", "3a", 0, 0, 0.4201]], "relaxed_in": "r²SCAN+rVV10", "starting_structure": "a calculated one from the Alexandria database"}, "ground_state": {"method": "r²SCAN+rVV10", "program": "our DFT code", "energy_above_hull_meV_per_atom": 40, "magnetic_order": "none"}, "notes_on_the_results": {"notes": ["By Löwdin's projections, Cu's d orbitals hold 9.75 electrons, and dxy + dx²−y² − (dxz + dyz)/2 − dz² is −0.01, with z along the axis of Vzz. These counts move charge from anions to cations, so they compare only between sites with like neighbours, and to about 0.03 electron. A positive imbalance makes Vzz more positive, but uneven p orbitals, which aren't counted, often outweigh it.", "At Ba, Sr and Ni, a coarser mesh of k-points may change the gradient by up to a quarter, or by 0.04 × 10²¹ V/m² where it is small."]}, "run_times": {"this_property": ["Our DFT code, r²SCAN+rVV10 single point with electric field gradients, 2 runs (4 atoms): 20 s (3,200 k-points) and 32 s (8,788 k-points) on 16 vCPUs (AMD EPYC).", "Our DFT code, r²SCAN+rVV10 single point (4 atoms, 2,048 k-points): 45 s on 4 vCPUs (AMD EPYC).", "Together these used 17 vCPU-minutes."]}}